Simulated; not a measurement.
{"formula": "K3Np2O7", "space_group": "P-1", "property": "altermagnetism and spin splitting", "method": {"name": "r²SCAN+U (U = 1 eV on Np)", "program": "dft", "known_error": "Its classing of a given order agreed with a second analysis for all 137 antiferromagnets in our tests, so it is as sure as the calculated order and structure."}, "notes": ["These values belong to the calculated collinear order, which may well not be the real one, and another order would have others.", "The values leave out spin–orbit coupling.", "The remaining notes are on the crystal's structure and ground state.", "The moments on neptunium are the spins alone, without the orbital moment, which opposes the spin and is usually as large or larger. The real moments on neptunium, and their order, may be quite different, or they may vanish.", "With spin–orbit coupling a gap in r²SCAN+U is usually too narrow, so it needn't be nearer the real one than the gap without.", "r²SCAN+U can choose the wrong magnetic order, or give one to a crystal that really has none.", "With a U, an order of the f orbitals can distort a crystal far more than it really does."], "structure": {"cell": {"a": 6.091, "b": 6.093, "c": 11.276, "alpha": 89.87, "beta": 74.49, "gamma": 89.97}, "sites": [["K", "2i", 0.0592, 0.2487, 0.3793], ["K", "2i", 0.2506, 0.2504, 0], ["K", "2i", 0.438, 0.2491, 0.6204], ["Np", "2i", 0.1526, 0.7503, 0.1946], ["Np", "2i", 0.3484, 0.7496, 0.8035], ["O", "2i", 0.0574, 0.7543, 0.371], ["O", "2i", 0.1042, 0.9897, 0.8106], ["O", "2i", 0.1065, 0.5102, 0.8096], ["O", "2i", 0.2518, 0.7471, 0.0085], ["O", "2i", 0.4117, 0.4907, 0.194], ["O", "2i", 0.414, 0.0115, 0.1927], ["O", "2i", 0.4339, 0.7511, 0.6232]], "relaxed_in": "r²SCAN+U (U = 1 eV on Np)", "starting_structure": "a calculated one from the Alexandria database"}, "values": {"is_altermagnet": false, "largest_spin_moment_within_a_sphere_μB": 1.66}, "ground_state": {"method": "r²SCAN+U", "program": "dft", "energy_above_hull_meV_per_atom": 32, "magnetic_order": "antiferromagnetic"}, "notes_on_the_results": {"notes": ["In the calculated order, spins are opposed in all of the Np1–Np2 pairs at 4.25 Å and in none at 4.31 Å. An element's sites are numbered as they come in the structure. The real crystal's pattern can be another.", "It isn't an altermagnet, since an inversion takes one spin's atoms to the other's, which makes the two spins' bands the same at every k-point. None of the orders that were searched is one.", "The remaining notes are on the crystal's structure and ground state.", "The crystal's structure is within 0.1 Å of space group Cmcm.", "The crystal's relaxation began in space group I4/mmm with 12 atoms in the primitive cell, and didn't keep that symmetry."]}}